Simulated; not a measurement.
{"material": "amorphous SiO₂/largely crystalline HfO₂ with an oxide layer of 50% Mo and 50% Y", "family": "dipole layers between amorphous silica and largely crystalline hafnia", "design": {"dopant": "Y", "codopant": "Mo", "share": 50}, "added_cations_1e14_per_cm2": {"Mo": 3.63, "Y": 3.63}, "method": "Learned potentials made this structure. NEP89 quenched the two films, and PET-MAD relaxed them, and then, with every mass set to 25 u, melted the middle of the stack at 5000 K, held it at 3200 K for 4.5 ps, cooled it to 1400 K in 9 ps and then to 100 K, and relaxed it. r²SCAN at 500 eV (PAW, Γ point, dipole correction) then relaxed it for up to 12 steps, towards 0.12 eV/Å. Atoms tagged 0 stayed where the potentials put them, and those tagged 2 moved as one body. The undoped stacks' and crystalline oxides' values were calculated beforehand in the DFT code, with the same PAW files. A threshold shift is the vacuum step of a blank, which is the same stack with a layer of HfO₂, less this stack's.", "check_against_measurements": "This method missed its check: for six elements, differences between mean shifts were 0.32 V off, where 0.25 was allowed and predicting no change gives 0.44. That supports a large change's direction, and not its size. The other quantities are unchecked. No measured shift was compared for Mo. Measured with Y alone, in other stacks: −0.14 V for 0.1 nm of its oxide, and −0.22 V for 0.7 nm (Zheng et al., IEEE Transactions on Electron Devices, 2022).", "limits": "There is no silicon channel, gate metal or fixed charge, and the layer was put at the interface by hand. The potentials have no explicit long-range electrostatics. PET-MAD's energies favour large dipoles more than r²SCAN's do, so it probably exaggerates differences between layers. The slab's free faces can set its gap. The melt's height is fixed by an assumed volume for each oxide, which the added thickness mostly repeats.", "note": "This is one small glass. Its step scatters from glass to glass by 0.6 to 1.2 V, depending on the layer, so only the mean of many is a prediction. A state's shares are as the DFT code divides it among the atoms, and another division would give other shares.", "zero_of_the_shifts": "The blank only adds HfO₂ to HfO₂, which should shift nothing, yet its vacuum step lies 0.26 ± 0.05 V from that of the stack with no layer, for an unknown cause. So the zero of these shifts is unsure by about that much, and those from the blank were mostly more negative than the measured ones. This layer's mean shift is negative from the blank and positive from the stack with no layer, so the calculation doesn't show which way it moves a threshold.", "threshold_shift_of_all_cells_V": {"mean": -0.226, "standard_error": 0.074, "cells": 128, "mean_from_the_stack_with_no_layer": 0.039}, "r2SCAN": {"vacuum_step_hafnia_less_silica_eV": -1.544, "slab_gap_eV": 2.259, "highest_filled_state_shares": {"O": 0.95, "Si": 0.02, "Hf": 0.0, "Y": 0.03, "Mo": 0.0}, "lowest_empty_state_shares": {"O": 0.36, "Si": 0.01, "Hf": 0.0, "Y": 0.03, "Mo": 0.6}, "threshold_shift_V": 0.777, "largest_force_left_eV_per_angstrom": 0.086, "dopants": {"Mo": {"effective_coordination_number": 3.93, "oxygen_bond_angstrom": 1.781, "share_of_its_oxygens_on_Si": 0.29, "share_of_its_oxygens_on_Hf": 0.24}, "Y": {"effective_coordination_number": 5.08, "oxygen_bond_angstrom": 2.254, "share_of_its_oxygens_on_Si": 0.26, "share_of_its_oxygens_on_Hf": 0.42}}, "Si_O_Si_bridges": 45, "oxygens_on_one_Si": 7, "O_O_bonds": 0}, "structure_from_the_learned_potentials": {"cell_angstrom": [10.5, 10.5, 30.0], "elements": "O Si Si O O Si Si O O Si O O O O O O Si Si O O O O O Si O O O O O Si O O Si Si Si O O O O O Si O Si O O Si O Si O O O O O O Si Si Si O Si O Si O O O O O Si Si Si O O O O O Hf O O O O O Hf O Hf O Hf O O O O Hf O O O O O Hf O Hf Hf O Hf O O Hf Hf O O O O Hf O O Hf O O Hf Hf O Hf Hf O Hf Hf O O O Hf O O O O Hf O Hf O O Hf Hf O O O O O O Y O O O Mo Y O O O Mo O Y O O Mo O O O Mo Y O O O O O O", "tags": "10001001011011011111001100001111101001110010110010011001110010110010011122221221212122121122222112222121121211221221121211111121211221122211111111111111111111111111111111", "positions_angstrom": [[0.026, 3.421, 10.243], [0.858, 0.258, 6.549], [0.683, 7.931, 6.201], [0.767, 7.976, 7.831], [4.739, 3.244, 15.639], [5.648, 7.048, 6.456], [1.409, 3.101, 6.614], [4.246, 8.51, 11.782], [6.904, 7.275, 5.403], [2.724, 2.798, 12.43], [10.116, 9.544, 12.548], [8.52, 2.298, 8.076], [4.191, 6.076, 12.649], [5.613, 0.3, 11.766], [2.857, 6.079, 7.921], [4.327, 2.343, 12.752], [3.198, 9.166, 12.825], [5.014, 0.869, 13.124], [8.676, 7.889, 11.09], [1.993, 8.164, 9.756], [10.346, 3.455, 6.356], [1.143, 9.414, 5.667], [1.786, 1.711, 13.058], [9.291, 9.358, 11.2], [4.306, 6.373, 5.8], [8.108, 4.556, 6.855], [7.948, 8.412, 7.488], [8.141, 2.042, 5.603], [8.054, 10.394, 11.098], [7.557, 2.563, 9.379], [8.405, 5.471, 11.876], [2.714, 7.942, 13.816], [4.717, 7.013, 11.399], [8.178, 8.204, 5.867], [6.596, 0.127, 10.51], [1.36, 10.481, 8.072], [1.685, 6.778, 5.673], [2.559, 3.098, 10.833], [6.266, 9.398, 9.485], [1.977, 9.927, 12.148], [8.206, 0.493, 6.157], [6.148, 6.028, 7.604], [8.607, 4.715, 13.313], [6.993, 0.261, 7.252], [10.345, 1.279, 11.688], [0.707, 0.353, 12.738], [1.627, 2.932, 8.201], [8.802, 3.104, 6.68], [10.183, 9.579, 9.846], [5.395, 8.51, 7.185], [6.852, 3.969, 9.106], [6.078, 1.123, 14.33], [3.94, 6.506, 10.109], [9.749, 0.4, 6.671], [2.838, 5.842, 6.327], [1.503, 3.707, 9.705], [7.875, 6.543, 10.828], [8.242, 2.619, 10.831], [6.639, 9.308, 7.92], [1.596, 1.596, 5.981], [9.717, 2.732, 11.462], [2.412, 4.269, 6.041], [6.288, 6.798, 11.178], [6.43, 1.435, 9.58], [9.667, 7.594, 5.678], [8.064, 9.692, 5.162], [2.499, 6.625, 9.393], [0.899, 9.18, 8.922], [7.376, 5.182, 8.172], [8.152, 6.104, 9.274], [9.677, 3.533, 12.867], [1.586, 5.338, 9.839], [4.59, 6.478, 23.026], [4.26, 8.228, 24.837], [3.111, 9.978, 24.411], [7.069, 4.728, 24.791], [8.907, 2.924, 19.194], [9.513, 8.231, 24.834], [7.111, 9.982, 22.832], [3.273, 4.809, 20.663], [0.448, 1.228, 23.305], [9.118, 5.613, 14.538], [5.704, 4.728, 23.313], [8.513, 8.123, 20.814], [3.114, 2.978, 24.409], [1.816, 4.734, 24.787], [3.547, 2.898, 18.965], [7.117, 6.472, 22.83], [0.96, 2.96, 19.115], [7.476, 9.939, 20.736], [4.587, 2.978, 23.018], [4.586, 9.981, 23.027], [9.839, 6.482, 23.022], [1.815, 1.228, 24.777], [9.512, 4.734, 24.838], [2.153, 9.966, 20.697], [3.301, 8.07, 20.694], [8.367, 6.479, 24.414], [5.702, 1.23, 23.316], [9.51, 1.224, 24.833], [8.366, 2.979, 24.42], [3.569, 10.043, 19.194], [1.862, 2.982, 22.825], [2.203, 2.961, 20.701], [4.858, 4.546, 19.309], [7.118, 2.979, 22.833], [8.849, 9.965, 19.151], [9.838, 2.982, 23.029], [0.758, 1.243, 21.108], [9.998, 1.142, 19.434], [9.832, 9.978, 23.016], [7.071, 8.228, 24.783], [9.982, 4.614, 19.411], [1.862, 9.976, 22.824], [1.866, 6.478, 22.825], [7.447, 2.936, 20.734], [7.352, 6.436, 20.665], [4.256, 1.233, 24.837], [4.859, 8.458, 19.44], [3.114, 6.477, 24.413], [4.284, 7.856, 17.506], [4.797, 1.197, 19.486], [2.092, 6.469, 20.812], [8.808, 6.347, 18.993], [0.725, 4.738, 21.099], [0.732, 8.219, 21.182], [0.453, 4.732, 23.31], [1.816, 5.903, 15.363], [1.819, 8.23, 24.782], [0.111, 4.85, 17.452], [1.123, 6.739, 19.127], [8.366, 9.978, 24.413], [7.068, 1.233, 24.792], [10.009, 8.246, 19.321], [6.01, 8.253, 21.183], [4.259, 4.724, 24.832], [0.452, 8.232, 23.306], [5.7, 8.23, 23.313], [8.478, 4.731, 20.914], [6.002, 1.196, 21.188], [5.959, 4.717, 21.113], [0.843, 9.916, 19.229], [10.292, 7.899, 17.256], [3.297, 1.272, 20.952], [2.086, 3.798, 17.313], [3.989, 10.277, 13.717], [7.379, 2.477, 16.544], [3.445, 5.452, 17.851], [1.056, 0.51, 16.095], [1.958, 7.357, 17.15], [5.769, 6.555, 19.238], [2.131, 1.907, 16.116], [1.965, 9.561, 16.476], [2.354, 6.096, 13.66], [6.068, 2.883, 19.27], [5.157, 4.374, 13.769], [6.123, 10.009, 19.242], [8.557, 1.191, 20.958], [5.874, 1.928, 16.029], [0.38, 0.327, 14.438], [5.938, 4.805, 17.454], [10.312, 0.957, 17.26], [5.357, 6.392, 16.883], [9.08, 6.239, 16.573], [1.025, 6.178, 12.67], [7.16, 4.084, 13.685], [6.911, 7.153, 16.579], [4.694, 6.045, 15.278], [5.093, 1.025, 17.314], [2.734, 4.18, 13.354]]}, "structure_after_r2SCAN": {"cell_angstrom": [10.5, 10.5, 30.0], "elements": "O Si Si O O Si Si O O Si O O O O O O Si Si O O O O O Si O O O O O Si O O Si Si Si O O O O O Si O Si O O Si O Si O O O O O O Si Si Si O Si O Si O O O O O Si Si Si O O O O O Hf O O O O O Hf O Hf O Hf O O O O Hf O O O O O Hf O Hf Hf O Hf O O Hf Hf O O O O Hf O O Hf O O Hf Hf O Hf Hf O Hf Hf O O O Hf O O O O Hf O Hf O O Hf Hf O O O O O O Y O O O Mo Y O O O Mo O Y O O Mo O O O Mo Y O O O O O O", "tags": "10001001011011011111001100001111101001110010110010011001110010110010011122221221212122121122222112222121121211221221121211111121211221122211111111111111111111111111111111", "positions_angstrom": [[0.116, 3.381, 10.261], [0.858, 0.258, 6.549], [0.683, 7.931, 6.201], [0.767, 7.976, 7.831], [4.943, 3.146, 15.568], [5.648, 7.048, 6.456], [1.409, 3.101, 6.614], [4.402, 8.424, 11.806], [6.904, 7.275, 5.403], [2.817, 2.745, 12.372], [10.191, 9.468, 12.509], [8.52, 2.298, 8.076], [4.236, 5.96, 12.576], [5.596, 0.229, 11.702], [2.857, 6.079, 7.921], [4.41, 2.283, 12.71], [3.31, 9.079, 12.802], [5.069, 0.803, 13.078], [8.645, 7.88, 11.09], [2.002, 8.162, 9.751], [10.346, 3.455, 6.356], [1.143, 9.414, 5.667], [1.888, 1.626, 12.945], [9.306, 9.329, 11.194], [4.306, 6.373, 5.8], [8.108, 4.556, 6.855], [7.948, 8.412, 7.488], [8.141, 2.042, 5.603], [8.076, 10.381, 11.142], [7.582, 2.569, 9.385], [8.607, 5.427, 11.825], [2.845, 7.845, 13.78], [4.801, 6.925, 11.368], [8.178, 8.204, 5.867], [6.638, 0.104, 10.5], [1.36, 10.481, 8.072], [1.685, 6.778, 5.673], [2.672, 3.087, 10.784], [6.313, 9.371, 9.489], [2.085, 9.808, 12.092], [8.206, 0.493, 6.157], [6.148, 6.028, 7.604], [8.775, 4.648, 13.257], [6.993, 0.261, 7.252], [10.428, 1.18, 11.64], [0.825, 0.246, 12.672], [1.627, 2.932, 8.201], [8.802, 3.104, 6.68], [10.158, 9.552, 9.819], [5.395, 8.51, 7.185], [6.852, 3.969, 9.106], [6.224, 1.044, 14.191], [3.999, 6.534, 10.058], [9.749, 0.4, 6.671], [2.838, 5.842, 6.327], [1.573, 3.699, 9.7], [7.961, 6.477, 10.819], [8.319, 2.6, 10.809], [6.639, 9.308, 7.92], [1.596, 1.596, 5.981], [9.804, 2.64, 11.435], [2.412, 4.269, 6.041], [6.361, 6.613, 11.183], [6.47, 1.429, 9.599], [9.667, 7.594, 5.678], [8.064, 9.692, 5.162], [2.528, 6.63, 9.393], [0.899, 9.18, 8.922], [7.376, 5.182, 8.172], [8.207, 6.077, 9.251], [9.783, 3.412, 12.85], [1.649, 5.328, 9.867], [5.077, 6.252, 22.914], [4.747, 8.002, 24.725], [3.598, 9.752, 24.299], [7.556, 4.502, 24.679], [9.359, 2.703, 19.094], [10.0, 8.005, 24.722], [7.598, 9.756, 22.72], [3.741, 4.594, 20.569], [0.935, 1.002, 23.193], [9.366, 5.504, 14.463], [6.191, 4.502, 23.201], [8.974, 7.903, 20.729], [3.601, 2.752, 24.297], [2.304, 4.508, 24.675], [3.998, 2.702, 18.847], [7.604, 6.246, 22.718], [1.413, 2.762, 19.006], [7.934, 9.731, 20.624], [5.074, 2.752, 22.906], [5.073, 9.755, 22.915], [10.326, 6.256, 22.91], [2.302, 1.002, 24.665], [9.999, 4.508, 24.726], [2.626, 9.751, 20.586], [3.756, 7.834, 20.543], [8.854, 6.253, 24.302], [6.189, 1.004, 23.204], [9.997, 0.998, 24.721], [8.853, 2.753, 24.308], [4.038, 9.838, 19.095], [2.349, 2.756, 22.713], [2.669, 2.751, 20.585], [5.303, 4.344, 19.196], [7.605, 2.753, 22.721], [9.314, 9.748, 19.069], [10.325, 2.756, 22.917], [1.24, 1.022, 20.996], [10.456, 0.93, 19.345], [10.319, 9.752, 22.904], [7.558, 8.002, 24.671], [10.438, 4.4, 19.303], [2.349, 9.75, 22.712], [2.353, 6.252, 22.713], [7.91, 2.725, 20.621], [7.815, 6.219, 20.546], [4.744, 1.007, 24.725], [5.325, 8.253, 19.327], [3.601, 6.251, 24.3], [4.735, 7.687, 17.411], [5.258, 0.997, 19.369], [2.549, 6.238, 20.697], [9.236, 6.14, 18.888], [1.195, 4.511, 20.999], [1.207, 7.993, 21.075], [0.94, 4.506, 23.198], [2.042, 5.805, 15.351], [2.306, 8.004, 24.67], [0.494, 4.598, 17.338], [1.53, 6.47, 19.032], [8.852, 9.752, 24.301], [7.555, 1.007, 24.68], [10.463, 8.025, 19.247], [6.475, 8.04, 21.063], [4.746, 4.498, 24.72], [0.939, 8.006, 23.194], [6.187, 8.004, 23.201], [8.948, 4.521, 20.809], [6.478, 0.976, 21.069], [6.431, 4.509, 20.994], [1.315, 9.686, 19.128], [10.749, 7.721, 17.194], [3.772, 1.068, 20.838], [2.51, 3.625, 17.185], [4.052, 10.221, 13.707], [7.69, 2.393, 16.278], [3.857, 5.294, 17.788], [1.433, 0.339, 15.992], [2.422, 7.219, 17.091], [6.228, 6.343, 19.11], [2.504, 1.736, 15.985], [2.367, 9.412, 16.367], [2.454, 6.006, 13.61], [6.525, 2.684, 19.16], [5.301, 4.304, 13.691], [6.588, 9.805, 19.115], [9.026, 0.979, 20.865], [6.147, 1.855, 15.89], [0.651, 0.145, 14.384], [6.308, 4.592, 17.317], [10.723, 0.758, 17.197], [5.783, 6.213, 16.786], [9.536, 6.074, 16.491], [1.095, 6.128, 12.664], [7.302, 4.074, 13.613], [7.346, 6.937, 16.484], [5.029, 5.952, 15.2], [5.498, 0.883, 17.195], [2.808, 4.092, 13.334]]}, "run_times": ["melt and quench of 2 cells with the learned potential PET-MAD, 64 runs (170 atoms): 2,051 to 5,493 s each on 4 vCPUs (AMD EPYC, Intel Xeon).", "r²SCAN relaxation, 128 runs (170 atoms): 131 to 1,350 s each on 16 vCPUs (AMD EPYC, Intel Xeon).", "HSE06 single point, 4 runs (170 atoms): 487 to 845 s each on 16 vCPUs (AMD EPYC, Intel Xeon)."]}